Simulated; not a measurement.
{"formula": "Rb2Cr2UO10", "space_group": "P-1", "property": "electric field gradients and quadrupole couplings", "method": {"name": "r²SCAN", "program": "dft", "known_error": "In our tests on 74 crystals, 83 quadrupole couplings of various elements lay typically 10% from the measured ones, and within 25% four times in five, though small ones can be far off."}, "notes": ["The gradients are for atoms at rest. Vzz is the tensor's principal value of largest size. A coupling is the size of eQVzz/h, for the isotope's tabulated quadrupole moment Q (Stone, IAEA, INDC(NDS)-0833, 2021). A site's number counts its element's sites in the structure's order. The gradients are calculated with harder PAW data than usual, which can change the gradients at elements other than U by about a tenth.", "Spin–orbit coupling is left out, which can move the gradients at and beside U. In our tests it moved some heavy elements' by next to nothing, and Bi's in Bi₂Se₃ by over half.", "The remaining notes are on the crystal's structure and ground state.", "Where empty 5f levels set the gap, that in r²SCAN can be far narrower than a hybrid functional's, and we haven't tested it against measurement.", "With spin–orbit coupling a gap in r²SCAN is usually too narrow, so it needn't be nearer the real one than the gap without."], "caution": "Some of these results are doubtful; see the notes after them.", "structure": {"cell": {"a": 7.835, "b": 10.507, "c": 13.804, "alpha": 100.48, "beta": 102.78, "gamma": 94.77}, "sites": [["Rb", "2i", 0.0406, 0.3012, 0.4365], ["Rb", "2i", 0.0694, 0.4704, 0.8264], ["Rb", "2i", 0.3282, 0.0432, 0.6391], ["Rb", "2i", 0.3914, 0.2653, 1.0212], ["Cr", "2i", 0.1386, 0.9082, 0.3437], ["Cr", "2i", 0.0853, 0.8205, 0.8345], ["Cr", "2i", 0.4159, 0.6629, 0.6703], ["Cr", "2i", 0.3773, 0.6065, 0.148], ["U", "2i", 0.1728, 0.8937, 0.0756], ["U", "2i", 0.3938, 0.6469, 0.4358], ["O", "2i", -0.0075, 0.7748, 0.0731], ["O", "2i", 0.0656, 0.2934, 0.2316], ["O", "2i", 0.0057, 0.9329, 0.9131], ["O", "2i", 0.035, 0.197, 0.6966], ["O", "2i", 0.0965, 0.0318, 0.4178], ["O", "2i", 0.1732, 0.5698, 0.4227], ["O", "2i", 0.2043, 0.9542, 0.246], ["O", "2i", 0.2447, 0.5888, 0.6911], ["O", "2i", 0.2176, 0.5148, 0.0647], ["O", "2i", 0.1817, 0.8868, 0.7619], ["O", "2i", 0.2231, 0.7636, 0.9221], ["O", "2i", 0.3045, 0.8427, 0.409], ["O", "2i", 0.3573, 0.7672, 0.5943], ["O", "2i", 0.3516, 0.0093, 0.0741], ["O", "2i", 0.3455, 0.6049, 0.2645], ["O", "2i", 0.3831, 0.7602, 0.1301], ["O", "2i", 0.3857, 0.2761, 0.55], ["O", "2i", 0.4411, 0.4462, 0.8655], ["O", "2i", 0.4451, 0.2698, 0.2274], ["O", "2i", 0.5054, 0.559, 0.5904]], "relaxed_in": "r²SCAN", "starting_structure": "a calculated one from the Materials Project"}, "values": {"sites": {"Rb1": {"Vzz_1e21_V_per_m2": -2.52, "asymmetry": 0.12, "isotope": "87Rb", "quadrupole_coupling_size_MHz": 8.14, "highest_NQR_line_MHz": 4.08}, "Rb2": {"Vzz_1e21_V_per_m2": -1.97, "asymmetry": 0.93, "isotope": "87Rb", "quadrupole_coupling_size_MHz": 6.37, "highest_NQR_line_MHz": 3.62}, "Rb3": {"Vzz_1e21_V_per_m2": -3.97, "asymmetry": 0.72, "isotope": "87Rb", "quadrupole_coupling_size_MHz": 12.8, "highest_NQR_line_MHz": 6.95}, "Rb4": {"Vzz_1e21_V_per_m2": 2.33, "asymmetry": 0.61, "isotope": "87Rb", "quadrupole_coupling_size_MHz": 7.53, "highest_NQR_line_MHz": 3.99}, "Cr1": {"Vzz_1e21_V_per_m2": 1.44, "asymmetry": 0.64, "isotope": "53Cr", "quadrupole_coupling_size_MHz": 5.21, "highest_NQR_line_MHz": 2.78}, "Cr2": {"Vzz_1e21_V_per_m2": 4.84, "asymmetry": 0.43, "isotope": "53Cr", "quadrupole_coupling_size_MHz": 17.5, "highest_NQR_line_MHz": 9.04}, "Cr3": {"Vzz_1e21_V_per_m2": 5.34, "asymmetry": 0.74, "isotope": "53Cr", "quadrupole_coupling_size_MHz": 19.4, "highest_NQR_line_MHz": 10.5}, "Cr4": {"Vzz_1e21_V_per_m2": 1.25, "asymmetry": 0.75, "isotope": "53Cr", "quadrupole_coupling_size_MHz": 4.53, "highest_NQR_line_MHz": 2.47}, "U1": {"Vzz_1e21_V_per_m2": 89.2, "asymmetry": 0.13, "Vzz_axis": "towards a neighbouring O"}, "U2": {"Vzz_1e21_V_per_m2": 87.8, "asymmetry": 0.25, "Vzz_axis": "towards a neighbouring O"}, "O1": {"Vzz_1e21_V_per_m2": 0.88, "asymmetry": 0.57, "isotope": "17O", "quadrupole_coupling_size_MHz": 0.542, "highest_NQR_line_MHz": 0.154}, "O2": {"Vzz_1e21_V_per_m2": -3.67, "asymmetry": 0.31, "isotope": "17O", "quadrupole_coupling_size_MHz": 2.27, "highest_NQR_line_MHz": 0.669}, "O3": {"Vzz_1e21_V_per_m2": -5.52, "asymmetry": 0.64, "isotope": "17O", "quadrupole_coupling_size_MHz": 3.42, "highest_NQR_line_MHz": 0.959}, "O4": {"Vzz_1e21_V_per_m2": -3.1, "asymmetry": 0.32, "isotope": "17O", "quadrupole_coupling_size_MHz": 1.92, "highest_NQR_line_MHz": 0.565}, "O5": {"Vzz_1e21_V_per_m2": -3.01, "asymmetry": 0.72, "isotope": "17O", "quadrupole_coupling_size_MHz": 1.87, "highest_NQR_line_MHz": 0.517}, "O6": {"Vzz_1e21_V_per_m2": 1.01, "asymmetry": 0.47, "isotope": "17O", "quadrupole_coupling_size_MHz": 0.628, "highest_NQR_line_MHz": 0.181}, "O7": {"Vzz_1e21_V_per_m2": 4.25, "asymmetry": 0.62, "isotope": "17O", "quadrupole_coupling_size_MHz": 2.63, "highest_NQR_line_MHz": 0.741}, "O8": {"Vzz_1e21_V_per_m2": -4.16, "asymmetry": 0.25, "isotope": "17O", "quadrupole_coupling_size_MHz": 2.57, "highest_NQR_line_MHz": 0.763}, "O9": {"Vzz_1e21_V_per_m2": -3.12, "asymmetry": 0.51, "isotope": "17O", "quadrupole_coupling_size_MHz": 1.93, "highest_NQR_line_MHz": 0.554}, "O10": {"Vzz_1e21_V_per_m2": -3.48, "asymmetry": 0.38, "isotope": "17O", "quadrupole_coupling_size_MHz": 2.16, "highest_NQR_line_MHz": 0.629}, "O11": {"Vzz_1e21_V_per_m2": -5.53, "asymmetry": 0.56, "isotope": "17O", "quadrupole_coupling_size_MHz": 3.42, "highest_NQR_line_MHz": 0.974}, "O12": {"Vzz_1e21_V_per_m2": 4.41, "asymmetry": 0.4, "isotope": "17O", "quadrupole_coupling_size_MHz": 2.73, "highest_NQR_line_MHz": 0.794}, "O13": {"Vzz_1e21_V_per_m2": -5.29, "asymmetry": 0.61, "isotope": "17O", "quadrupole_coupling_size_MHz": 3.27, "highest_NQR_line_MHz": 0.924}, "O14": {"Vzz_1e21_V_per_m2": 0.81, "asymmetry": 0.39, "isotope": "17O", "quadrupole_coupling_size_MHz": 0.504, "highest_NQR_line_MHz": 0.147}, "O15": {"Vzz_1e21_V_per_m2": 4.7, "asymmetry": 0.51, "isotope": "17O", "quadrupole_coupling_size_MHz": 2.91, "highest_NQR_line_MHz": 0.834}, "O16": {"Vzz_1e21_V_per_m2": 4.11, "asymmetry": 0.53, "isotope": "17O", "quadrupole_coupling_size_MHz": 2.54, "highest_NQR_line_MHz": 0.727}, "O17": {"Vzz_1e21_V_per_m2": 1.12, "asymmetry": 0.26, "isotope": "17O", "quadrupole_coupling_size_MHz": 0.691, "highest_NQR_line_MHz": 0.205}, "O18": {"Vzz_1e21_V_per_m2": -3.04, "asymmetry": 0.57, "isotope": "17O", "quadrupole_coupling_size_MHz": 1.88, "highest_NQR_line_MHz": 0.535}, "O19": {"Vzz_1e21_V_per_m2": -3.68, "asymmetry": 0.26, "isotope": "17O", "quadrupole_coupling_size_MHz": 2.28, "highest_NQR_line_MHz": 0.675}, "O20": {"Vzz_1e21_V_per_m2": -5.5, "asymmetry": 0.61, "isotope": "17O", "quadrupole_coupling_size_MHz": 3.4, "highest_NQR_line_MHz": 0.961}}}, "ground_state": {"method": "r²SCAN", "program": "dft", "energy_above_hull_meV_per_atom": 0, "magnetic_order": "none"}, "notes_on_the_results": {"notes": ["Where the asymmetry is near 1, Vzz's sign and axis say little.", "The remaining notes are on the crystal's structure and ground state.", "The crystal's relaxation moved far from the starting structure.", "The ground state's band edges weren't searched for again with spin–orbit coupling, so its gap with that may be too wide."]}, "run_times": {"this_property": ["r²SCAN single point with electric field gradients (60 atoms, 45 k-points, 800 eV cutoff): 5.1 min on 16 vCPUs (AMD EPYC)."]}}